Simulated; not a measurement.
{"title": "Diffusion of Si through β-W, by vacancies", "series": ["Guests in β-W, on the host's site", "Si in elemental metals, on the host's site"], "method": "Plane-wave PAW DFT in our DFT code, in a neutral periodic cell of the ideal crystal, of fixed size, at 0 K, with no zero-point energy or spin–orbit coupling. The learned potential PET-OMat-S 1.0 proposed starting structures, and gives none of the values. r²SCAN relaxed them with quicker settings: a 2×2×2 k-mesh, a smearing of 0.2 eV, coarser grids, larger cores for a host's late metals, and plane waves that fade out around 390 eV. r²SCAN's energies are single points at those structures, on a 5×5×5 mesh (interpolated from a coarser one) with that cutoff at 390 eV and a search for lower electronic and magnetic states, and are extrapolated from a smearing of 0.1 eV to none. PBEsol, RPBE and optB86b-vdW gave single points on the coarse mesh, with spin only where r²SCAN has moments and with those structures stretched to each one's own lattice, and take r²SCAN's correction for the mesh.", "search": "The potential found 17 forms and tried 76 paths between them. r²SCAN then made 22 relaxations, screened the saddles that could matter by single points, and made 10 climbing-image elastic bands, from bent starts. No saddle's vibrations were calculated. The search allows one vacancy, within 5.1 Å of the guest, and at most one host atom on a wrong site, so it leaves out clusters of vacancies. This is diffusion through the perfect lattice, while in a real film grain boundaries are often much faster.", "definitions": "The migration barrier is the highest saddle of the lowest path found on which the guest can travel without end, over the defect's lowest form. The pair has to travel as a whole, so the vacancy must also get round the guest, or leave it and come back. A binding energy is positive where the two attract. The activation energies are the highest saddle over the lone guest on its site, with and without the cost of making the vacancy, and hold at low temperature while few guests are paired. But where a vacancy costs less than the binding energy, most guests on these sites are paired in equilibrium, so the one with equilibrium vacancies counts from the pair, and equals the migration barrier. Clusters aren't allowed for. A guest that prefers another sort of site has to pay that difference too. A removed host atom joins the host. A relaxation volume is by how much the defect would swell a free crystal, and directions are on the conventional cell's three axes.", "known_errors": "Against measurements, the main method's activation energies were 7% off on average (0.23 eV, and at worst 32% too low, for Pt in Pt) for self-diffusion in 9 metals, and 6% off on average (0.22 eV, and at worst 17% too high, for Al in Zr) for 14 solutes in Ni, W, Ti and Zr. Differences between guests in one host were off by 0.28 eV, which is 74% of their mean size, and 10 of the 11 over 0.3 eV had the right sign. That misses our mark for the differences. The barrier wasn't checked apart from the other terms. In tests, a final mesh 1.6 times as dense moved 9 barriers by 0.01 eV on average (0.4% of their size, and 0.03 eV at most), and 21 vacancies' formation energies by 0.03 eV on average (1.4% of their size, and 0.13 eV at most). Cells of twice the size moved 14 barriers by 0.09 eV on average (3.0% of their size, and 0.39 eV at most), and 12 vacancies' formation energies by 0.07 eV on average (2.3% of their size, and 0.29 eV at most). VASP in our DFT code's place moved 7 barriers by 0.01 eV on average (0.3% of their size, and 0.02 eV at most), and 4 vacancies' formation energies by 0.01 eV on average (0.3% of their size, and 0.02 eV at most). The search can miss a lower path or form. Of 53 routes that a test searched again, twice as hard and with other potentials, 4 ended with a saddle or a resting form over 0.1 eV lower, and 2 with one that much higher, by up to 23% of the barrier. Binding energies are less sure in proportion. The denser mesh moved 7 of them by 0.03 eV on average (9% of their size, and 0.06 eV at most), and the larger cells moved 10 by 0.04 eV (10%, and 0.14 eV at most).", "host": {"name": "β-W", "structure": "A15 (the β phase)", "space_group": "Pm-3n (223)", "r²SCAN lattice constants, Å": [5.054, 5.054, 5.054], "r²SCAN bulk modulus, GPa": 314, "supercell": "128 sites, at least 14.29 Å from their images"}, "values": {"migration barrier, eV": {"r²SCAN": 2.8, "PBEsol": 2.57, "RPBE": 2.51, "optB86b-vdW": 2.5}, "vacancy's formation energy, eV": {"r²SCAN": 3.76, "PBEsol": 3.75, "RPBE": 3.47, "optB86b-vdW": 3.61}, "activation energy with equilibrium vacancies, eV": {"r²SCAN": 6.28, "PBEsol": 6.08, "RPBE": 5.73, "optB86b-vdW": 5.85}, "binding energy of the lowest pair, eV": {"r²SCAN": 0.28, "PBEsol": 0.24, "RPBE": 0.26, "optB86b-vdW": 0.26}, "activation energy at a fixed concentration of vacancies, eV": {"r²SCAN": 2.52, "PBEsol": 2.33, "RPBE": 2.26, "optB86b-vdW": 2.24}, "the path's highest hop that moves the guest": {"in which": "the guest moves 3.23 Å", "its top over the lowest pair, eV": {"r²SCAN": 1.54, "PBEsol": 1.53, "RPBE": 1.31, "optB86b-vdW": 1.38}}, "directions": "That barrier is for travel within the (0 0 1) plane or any equivalent. A vacancy that goes further than 5.1 Å from the guest wasn't tried, and might open more directions at that barrier.", "migration barrier in all three dimensions (an upper bound), eV": {"r²SCAN": 2.94, "PBEsol": 2.73, "RPBE": 2.65, "optB86b-vdW": 2.64}, "agreement": "r²SCAN, PBEsol, RPBE and optB86b-vdW put the migration barrier from 2.50 to 2.80 eV, a spread of 11% of r²SCAN's value."}, "rates": {"about": "Each is log₁₀ of a rate in s⁻¹, as ν exp(−E/kT) with that functional's energy. ν is 2.9 THz, the frequency in a sine-shaped well of the limiting hop's r²SCAN height, length and mass. That leaves out the entropy and the number of equivalent hops, which can add two or more decades, and an error of 0.1 eV is 0.75 decades at 400 °C.", "one pair's passages over the highest saddle": {"100 °C": {"r²SCAN": -25.3, "PBEsol": -22.3, "RPBE": -21.5, "optB86b-vdW": -21.3}, "400 °C": {"r²SCAN": -8.5, "PBEsol": -6.8, "RPBE": -6.4, "optB86b-vdW": -6.3}, "800 °C": {"r²SCAN": -0.7, "PBEsol": 0.4, "RPBE": 0.6, "optB86b-vdW": 0.7}}, "one guest atom's, with equilibrium vacancies": {"100 °C": {"r²SCAN": -72.4, "PBEsol": -69.7, "RPBE": -64.9, "optB86b-vdW": -66.5}, "400 °C": {"r²SCAN": -34.6, "PBEsol": -33.1, "RPBE": -30.4, "optB86b-vdW": -31.3}, "800 °C": {"r²SCAN": -17.0, "PBEsol": -16.1, "RPBE": -14.4, "optB86b-vdW": -15.0}}}, "the lowest form, in r²SCAN": {"form": "The guest is on a site of W, 0.03 Å from its centre. Empty site: W (2.8 Å from the guest).", "guest's nearest atoms' distances, Å": {"W": [2.72, 2.78, 2.78, 2.79, 2.79, 2.79, 2.79, 2.8, 2.8, 2.8, 2.8]}, "guest's Bader charge, e": -0.66, "guest's Bader volume, Å³": 16.1, "guest's moment, μB": 0.0, "relaxation volume, Å³": -10.6, "atoms around the guest (x y z from it, Å)": "W -1.12 0.00 2.48; W 2.47 -1.27 0.02; W 2.47 1.27 0.02; W -0.03 2.48 -1.28; W -0.03 -2.48 -1.28; W -1.28 0.00 -2.48; W 1.25 0.00 -2.50; W -0.03 -2.50 1.26; W -0.03 2.50 1.26; W -2.50 1.27 0.00; W -2.50 -1.27 0.00"}, "the highest saddle, in r²SCAN": {"on a hop in which": "an atom of W moves 2.7 Å", "that atom's nearest atoms' distances, Å": {"W": [2.5, 2.59, 2.77, 2.89, 2.94, 2.97], "Si": [2.74]}, "guest's nearest atoms' distances, Å": {"W": [2.49, 2.5, 2.58, 2.69, 2.74, 2.78, 2.84, 2.88, 2.9, 3.03, 3.17]}, "guest's Bader charge, e": -0.44, "guest's Bader volume, Å³": 14.3, "guest's moment, μB": 0.0, "relaxation volume, Å³": -9.5, "atoms around the guest (x y z from it, Å)": "W -2.45 -0.20 -0.40; W 2.47 -0.15 -0.34; W -1.30 -0.17 2.23; W 1.25 2.36 -0.32; W 0.18 -1.01 -2.54; W 1.24 1.12 2.23; W -1.26 2.35 0.96; W 1.20 -2.60 -0.35; W 1.23 -1.43 2.21; W -1.26 2.26 -1.57; W -1.29 -2.72 1.00; W 1.38 1.15 -2.90; W -1.40 -2.80 -1.54"}, "path": {"about": "Energies here are r²SCAN's with the quicker settings, over form A, which is the lowest with the final ones. These hops can be repeated without end, and each round advances the guest by 3.57 Å along [1 1 0] on average.", "forms": {"A": {"energy, eV": 0.0, "form": "The guest is on a site of W, 0.03 Å from its centre. Empty site: W (2.8 Å from the guest)."}, "B": {"energy, eV": 0.98, "form": "The guest is on a site of W, 0.05 Å from its centre. Empty site: W (2.9 Å from the guest)."}, "C": {"energy, eV": 0.51, "form": "The guest is on a site of W, 0.09 Å from its centre. Empty site: W (3.2 Å from the guest)."}}, "hops": [{"from": "A", "to": "A", "in which": "an atom of W moves 2.19 Å", "top, eV": 1.46}, {"from": "A", "to": "B", "in which": "the guest moves 2.85 Å", "top, eV": 1.14}, {"from": "B", "to": "C", "in which": "an atom of W moves 2.7 Å", "top, eV": 2.78}, {"from": "C", "to": "C", "in which": "the guest moves 3.23 Å", "top, eV": 1.55}, {"from": "C", "to": "B", "in which": "an atom of W moves 2.7 Å", "top, eV": 2.78}, {"from": "B", "to": "A", "in which": "the guest moves 2.85 Å", "top, eV": 1.14}]}, "run_times": ["r²SCAN relaxation of the perfect supercell, in our DFT code (128 atoms): 149 s on 16 vCPUs (AMD EPYC).", "r²SCAN single points at the full cutoff, on the fine mesh with a search for lower electronic states, and on the coarse mesh, in our DFT code, 8 runs (127 to 128 atoms): 935 to 1,845 s each on 16 vCPUs (AMD EPYC).", "single points in PBEsol, RPBE, optB86b-vdW, in our DFT code, 4 runs (127 to 128 atoms): 244 to 5,257 s each on 8 vCPUs (AMD EPYC, Intel Xeon).", "relaxations of a reference crystal or molecule in each functional, in our DFT code, 6 runs (1 to 8 atoms): 4 to 27 s each on 8 vCPUs (AMD EPYC, Intel Xeon).", "a search for forms and paths with the learned potential PET-OMat-S 1.0, which only proposes structures (127 atoms): 634 s on 8 vCPUs (AMD EPYC).", "a stretch of the search for the lowest path, which is many r²SCAN relaxations and elastic bands, in our DFT code, 4 runs (127 atoms): 1,099 to 3,094 s each on 16 vCPUs (AMD EPYC, Intel Xeon).", "a search for single sites' forms with the learned potential PET-OMat-S 1.0, which only proposes structures, 2 runs (127 to 128 atoms): 125 to 519 s each on 4 vCPUs (AMD EPYC).", "r²SCAN relaxations of one site, in our DFT code, 2 runs (127 to 128 atoms): 441 to 580 s each on 8 vCPUs (AMD EPYC, Intel Xeon)."]}